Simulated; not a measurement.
{"series": "The ions of Si(dmae)X3, in the gas", "what_changes": "the ligand X", "about": "These values are gathered from the members' own records, and the series may have further members that aren't given here. A pair of members is compared in the methods that have both. The methods disagree on it if two put it in opposite orders, each by more than any stated margin, and it's otherwise too close to tell if one is within that margin. Signs are counted likewise. A percentage is null where the mean size is within the margin. Agreement between methods doesn't show that they're right.", "quantities": [{"quantity": "the vertical ionisation energy, in eV", "methods_and_checks": ["Single points in PySCF, in a triple-zeta basis with diffuse functions (quadruple zeta for CCSD(T)), on ωB97X-D3(BJ) structures, with a shared spin–orbit shift and, unless the value is vertical, zero-point energy. A member may never have been made. The check that follows covers only the members that are marked as within it. On 58 measured vertical ionisation energies of main-group molecules (all closed-shell, and mostly halides, hydrides and organics), ωB97M-V is off by a mean of 0.14 eV (1.3%), which passes the limit of 3% that was set beforehand, as do its trends."], "members": [{"member": "SiH3(dmae) (X = H)", "ωB97M-V": 8.76, "PBE0-D3(BJ)": 8.49, "r²SCAN-D4": 8.3, "B2GP-PLYP-D3(BJ)": 8.75, "CCSD(T)": 8.85}, {"member": "SiMe3(dmae) (X = Me)", "ωB97M-V": 8.39, "PBE0-D3(BJ)": 8.12, "r²SCAN-D4": 7.88, "B2GP-PLYP-D3(BJ)": 8.37}, {"member": "SiF3(dmae) (X = F)", "ωB97M-V": 10.52, "PBE0-D3(BJ)": 10.25, "r²SCAN-D4": 9.95, "B2GP-PLYP-D3(BJ)": 10.57}, {"member": "SiCl3(dmae) (X = Cl)", "ωB97M-V": 8.71, "PBE0-D3(BJ)": 8.51, "r²SCAN-D4": 8.37, "B2GP-PLYP-D3(BJ)": 8.7}, {"member": "Si(OMe)3(dmae) (X = OMe, methoxo)", "ωB97M-V": 8.18, "PBE0-D3(BJ)": 7.93, "r²SCAN-D4": 7.69, "B2GP-PLYP-D3(BJ)": 8.15}], "agreement": {"margin": 0.05, "all methods": {"on_each_member's_sign": {"agree": 5, "disagree": 0}, "on_each_pair's_order": {"agree": 9, "disagree": 0, "too_close_to_tell": 1}}, "PBE0-D3(BJ) against ωB97M-V": {"on_each_member's_sign": {"agree": 5, "disagree": 0}, "on_each_pair's_order": {"agree": 9, "disagree": 0, "too_close_to_tell": 1}, "mean_difference": -0.252, "mean_absolute_difference_as_percent_of_the_mean_size": 2.8, "mean_absolute_difference_in_changes_between_members_as_percent_of_their_mean_size": 3.2}, "r²SCAN-D4 against ωB97M-V": {"on_each_member's_sign": {"agree": 5, "disagree": 0}, "on_each_pair's_order": {"agree": 9, "disagree": 0, "too_close_to_tell": 1}, "mean_difference": -0.474, "mean_absolute_difference_as_percent_of_the_mean_size": 5.3, "mean_absolute_difference_in_changes_between_members_as_percent_of_their_mean_size": 10.1}, "B2GP-PLYP-D3(BJ) against ωB97M-V": {"on_each_member's_sign": {"agree": 5, "disagree": 0}, "on_each_pair's_order": {"agree": 9, "disagree": 0, "too_close_to_tell": 1}, "mean_difference": -0.004, "mean_absolute_difference_as_percent_of_the_mean_size": 0.3, "mean_absolute_difference_in_changes_between_members_as_percent_of_their_mean_size": 3.4}}}, {"quantity": "the adiabatic ionisation energy, in eV", "methods_and_checks": ["Single points in PySCF, in a triple-zeta basis with diffuse functions (quadruple zeta for CCSD(T)), on ωB97X-D3(BJ) structures, with a shared spin–orbit shift and, unless the value is vertical, zero-point energy. A member may never have been made. Each ion has the lowest form that any start reached. Other isomers weren't searched for, and may lie lower. The check that follows covers only the members that are marked as within it. On 34 measured adiabatic ionisation energies of main-group molecules (mostly small hydrides, halides and alkyls, and none of Ga, In, Sn or Zn), ωB97M-V is off by a mean of 0.16 eV (1.6%), which passes the limit of 3% that was set beforehand, as do its trends."], "members": [{"member": "SiH3(dmae) (X = H)", "note": "SiH3(dmae)⁺ has 1 stretched or broken Si–H bond (3.60 Å) and 1 new N–H contact at a bonding distance (1.03 Å). So this value isn't comparable with an intact ion's.", "ωB97M-V": 7.62, "PBE0-D3(BJ)": 7.43, "r²SCAN-D4": 7.44, "B2GP-PLYP-D3(BJ)": 7.5, "CCSD(T)": 7.59}, {"member": "SiMe3(dmae) (X = Me)", "ωB97M-V": 7.37, "PBE0-D3(BJ)": 7.16, "r²SCAN-D4": 7.06, "B2GP-PLYP-D3(BJ)": 7.34}, {"member": "SiF3(dmae) (X = F)", "note": "SiF3(dmae)⁺ has 1 stretched or broken Si–N bond (3.70 Å). So this value isn't comparable with an intact ion's.", "ωB97M-V": 8.07, "PBE0-D3(BJ)": 7.87, "r²SCAN-D4": 7.77, "B2GP-PLYP-D3(BJ)": 8.0}, {"member": "SiCl3(dmae) (X = Cl)", "ωB97M-V": 7.77, "PBE0-D3(BJ)": 7.57, "r²SCAN-D4": 7.47, "B2GP-PLYP-D3(BJ)": 7.74}, {"member": "Si(OMe)3(dmae) (X = OMe, methoxo)", "ωB97M-V": 7.29, "PBE0-D3(BJ)": 7.08, "r²SCAN-D4": 6.99, "B2GP-PLYP-D3(BJ)": 7.23}], "agreement": {"margin": 0.05, "all methods": {"on_each_member's_sign": {"agree": 5, "disagree": 0}, "on_each_pair's_order": {"agree": 9, "disagree": 0, "too_close_to_tell": 1}}, "PBE0-D3(BJ) against ωB97M-V": {"on_each_member's_sign": {"agree": 5, "disagree": 0}, "on_each_pair's_order": {"agree": 10, "disagree": 0}, "mean_difference": -0.202, "mean_absolute_difference_as_percent_of_the_mean_size": 2.6, "mean_absolute_difference_in_changes_between_members_as_percent_of_their_mean_size": 2.6}, "r²SCAN-D4 against ωB97M-V": {"on_each_member's_sign": {"agree": 5, "disagree": 0}, "on_each_pair's_order": {"agree": 9, "disagree": 0, "too_close_to_tell": 1}, "mean_difference": -0.278, "mean_absolute_difference_as_percent_of_the_mean_size": 3.6, "mean_absolute_difference_in_changes_between_members_as_percent_of_their_mean_size": 13.3}, "B2GP-PLYP-D3(BJ) against ωB97M-V": {"on_each_member's_sign": {"agree": 5, "disagree": 0}, "on_each_pair's_order": {"agree": 10, "disagree": 0}, "mean_difference": -0.062, "mean_absolute_difference_as_percent_of_the_mean_size": 0.8, "mean_absolute_difference_in_changes_between_members_as_percent_of_their_mean_size": 11.2}}}, {"quantity": "the peak of the total cross section for ionisation by electrons, in Å²", "methods_and_checks": ["The binary-encounter-Bethe (BEB) model, on PySCF's Hartree–Fock orbitals with its threshold moved to DFT's ionisation energy, or on G₀W₀'s levels from ωB97X-D3(BJ). Both have core potentials beyond Ne. On 13 measured peak cross sections of main-group molecules (etchants, CO2 and halides of Si, Ga, Ge and Sn), BEB on Hartree–Fock's levels is off by a mean of 1.54 Å² (20.6%), and it misses the limits that were set beforehand (20% in values, 50% in their differences, and 85% of those with the right sign). On those 13, BEB on G₀W₀'s levels is off by 22.7%, and misses the limits too. On 7 more (alcohols, oxides of nitrogen and C2H2), which are too few to judge, the two are off by 12.5% and 20.6%, or 16.1% and 19.5% with a rough value for SiMe4."], "members": [{"member": "SiH3(dmae) (X = H)", "BEB on Hartree–Fock's levels": 17.7, "BEB on G₀W₀'s levels": 19.8}, {"member": "SiMe3(dmae) (X = Me)", "BEB on Hartree–Fock's levels": 25.6, "BEB on G₀W₀'s levels": 28.9}, {"member": "SiF3(dmae) (X = F)", "BEB on Hartree–Fock's levels": 17.3, "BEB on G₀W₀'s levels": 19.9}, {"member": "SiCl3(dmae) (X = Cl)", "BEB on Hartree–Fock's levels": 24.8, "BEB on G₀W₀'s levels": 28.1}, {"member": "Si(OMe)3(dmae) (X = OMe, methoxo)", "BEB on Hartree–Fock's levels": 28.8, "BEB on G₀W₀'s levels": 33.1}], "agreement": {"BEB on G₀W₀'s levels against BEB on Hartree–Fock's levels": {"on_each_member's_sign": {"agree": 5, "disagree": 0}, "on_each_pair's_order": {"agree": 9, "disagree": 1}, "mean_difference": 3.12, "mean_absolute_difference_as_percent_of_the_mean_size": 13.7, "mean_absolute_difference_in_changes_between_members_as_percent_of_their_mean_size": 16.5}}}, {"quantity": "the mean static electronic polarisability, in Å³", "methods_and_checks": ["ωB97M-V without its VV10 term, in PySCF, with all electrons in x2c-TZVPPall and diffuse functions. The polarisability is the electronic part alone, from the dipole in small static fields. The check that follows covers only the members that are marked as within it. On 16 measured polarisabilities (of hydrides, halides, three metallocenes and OsO4), ωB97M-V is off by a mean of 0.31 Å³ (3.6%), which passes the limit of 6% that was set beforehand, as do its trends."], "members": [{"member": "SiH3(dmae) (X = H)", "ωB97M-V": 13.6}, {"member": "SiMe3(dmae) (X = Me)", "ωB97M-V": 18.8}, {"member": "SiF3(dmae) (X = F)", "ωB97M-V": 12.1}, {"member": "SiCl3(dmae) (X = Cl)", "ωB97M-V": 18.6}, {"member": "Si(OMe)3(dmae) (X = OMe, methoxo)", "ωB97M-V": 19.9}]}]}